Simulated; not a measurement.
{"formula": "Cr5S4", "space_group": "I4/m", "property": "plasma frequency and Fermi velocity", "method": {"name": "r²SCAN", "program": "The DFT code and BoltzTraP2 26.3.1", "known_error": "In our tests on 28 metals, its plasma frequencies missed the measured ones by 13% in the median and were mostly too high, most of all in the magnets Fe and FeSn, at 1.7 and 2.6 times the measured."}, "notes": ["BoltzTraP2 interpolated the bands from 1851 irreducible k-points. The sums over the Fermi surface are at 300 K, without spin–orbit coupling. The plasma frequency is Drude's, unscreened. All electrons are taken to have one mean free path λ, which isn't calculated. Correlations that make electrons heavier are left out.", "These are the figures of the magnetic order that is given, and can change much with that order.", "The remaining notes are on the crystal's structure and ground state.", "r²SCAN can give a metal moments that are too large, or that the real one lacks, and can choose the wrong order.", "r²SCAN's large moments on Cr made several metals' volumes over 5% too large in our tests.", "r²SCAN puts the magnetic metals Cr, Fe and Co too low in energy beside many of their compounds, so this crystal's energy above the hull may be too high."], "values": {"plasma_frequency_eV": 1.78, "rms_fermi_velocity_1e5_m_per_s": 1.8, "resistivity_times_mean_free_path_1e-16_ohm_m2": 34.1, "lowest_plasma_frequency_eV": 1.28, "highest_plasma_frequency_eV": 2.49, "resistivity_times_mean_free_path_along_best_axis_1e-16_ohm_m2": 23.0, "resistivity_times_mean_free_path_along_worst_axis_1e-16_ohm_m2": 45.0}, "structure": {"cell": {"a": 9.192, "c": 3.505}, "sites": [["Cr", "2a", 0, 0, 0], ["Cr", "8h", 0.2954, 0.3795, 0], ["S", "8h", 0.0627, 0.2548, 0]], "relaxed_in": "r²SCAN", "starting_structure": "a calculated one from the Open Quantum Materials Database"}, "ground_state": {"method": "r²SCAN", "program": "dft", "energy_above_hull_meV_per_atom": 65, "magnetic_order": "antiferromagnetic"}, "notes_on_the_results": {"notes": ["The plasma frequency is 1.28 eV in the ab plane and 2.49 along c, with a root mean square of 1.78. On their own k-mesh, these sums have 0.61 states per eV and atom at the Fermi level.", "The resistivity times λ is 45.0 × 10⁻¹⁶ Ω m² in the ab plane and 23.0 along c, with a harmonic mean of 34.1."]}, "run_times": {"this_property": ["r²SCAN single point with band energies, 13 runs (18 atoms, 288 k-points, spin-polarised): from 18 s (bands at 44 k-points) to 66 s (bands at 320 k-points) on 16 vCPUs (AMD EPYC), summing to 9.8 min.", "BoltzTraP2, band interpolation and Boltzmann transport, 5 runs (18 atoms, 12 bands): from 3 s (44 irreducible k-points) to 20 s (1,851 irreducible k-points) on 4 vCPUs (AMD EPYC), summing to 35 s.", "Together these used 2.7 vCPU-hours."]}}